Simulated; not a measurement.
{"title": "On bare β-Ga₂O₃(010), one Ga atom takes 3 Cl and then 2 PEt₃", "sort": "ligand addition", "process": "A model of a step in thermal atomic layer etching. Materials and reagents are varied systematically, so this pair needn't be a known or workable etch.", "surface": "bare β-Ga₂O₃(010). The reacting atom is one of the top Ga atoms, chosen for its low coordination. It starts with 3 O as neighbours.", "notation": "Each energy is that of its equation's right side less the left, so it's negative where energy is released. What isn't in square brackets is a gas. PEt₃ is triethylphosphine.", "series": [{"series": "On oxides, a metal atom takes 3 Cl and then 2 PEt₃", "what_changes": "the surface", "here": "bare β-Ga₂O₃(010)"}, {"series": "On bare β-Ga₂O₃(010), one Ga atom takes 3 Cl and then 2 of a neutral base", "what_changes": "the ligand", "here": "PEt₃"}, {"series": "On bare β-Ga₂O₃(010), one Ga atom takes 3 Cl and then one PEt₃ after another", "what_changes": "their number", "here": 2}], "method": {"slab": "The slab was cut from the bulk crystal, with 6 planes, of which the lowest 2 are held. Its back is bare and relaxed. For this record DFT relaxed all but the 40 held atoms of the slab's 120 (Ga₄₈O₇₂), in a periodic cell of 11.59 by 12.21 Å at 104° (1.37 nm²) that is 27.5 Å high.", "dft": "Plane-wave PAW DFT in our DFT code, with a cutoff of 570 eV (around which the plane waves fade out), the Γ point alone, Gaussian smearing of 0.02 eV and a dipole correction. Each gas is one molecule in a box, at the same cutoff. Structures were converged on r²SCAN+rVV10's own forces, to 0.03 eV/Å unless a doubt says otherwise, by our optimiser, in which a learned potential only chooses the next point. Each energy is then a single point with a search for lower electronic states, magnetic ones included. The values in HSE06-D3(BJ), rev-vdW-DF2, RPBE and ωB97M-V are such single points on r²SCAN+rVV10's structures, and not those methods' own minima or saddles. RPBE has no dispersion term, so can put a state that dispersion binds, as it does a large adsorbed molecule, far too high.", "search": "Each changed surface was searched with the potential PET-MAD-S 1.6, learned from r²SCAN without spin, with D3(BJ) added, in 576 to 1152 relaxations from random starts, short hot dynamics, ligands placed anew, hops of anions and hops of protons. Only forms in which every ligand is whole and bonded to the reacting atom, and no other metal atom has moved by over 1.6 Å, were counted. Those counts include a deeper search, from new starts and with more moves of anions, for the surface with 3 Cl and 1 PEt₃ on its Ga atom and 3 H on its O atoms, the surface with 3 Cl and 2 PEt₃ on its Ga atom and 3 H on its O atoms and the surface without its Ga atom and with 3 H in its place. Some of its starts had the Cl and OH where other ligands' searches had put them. The vacancy was also searched without the limit on moves, which gained 0.1 eV at most. Molecules' shapes and spins were searched with the learned potential OrbMol-v2. DFT relaxed the lowest one or few of each, and its own lowest is given. A lower form may exist.", "crystal": "The bulk crystal is Ga₂O₃ in the space group C2/m, relaxed in r²SCAN+rVV10, with a 7×7×4 mesh of k-points."}, "known_errors": ["This sort of step hasn't been checked against measurements on surfaces.", "A search with twice the effort and another seed led DFT to a form of one of the changed surfaces over 0.1 eV lower in 11 of 46 repeated cases (by up to 1.33 eV). Those repeats were made without any deeper search. On halides, slabs with 1.5 to 2.1 times the atoms changed 12 cases' energies by 0.076 eV on average (2.1% of their mean size), and by at most 0.22. VASP, on the same structures and where it found the same total moments, changed 26 cases' energies by 0.035 eV on average (1.3% of their mean size), and by at most 0.18. A finer k-mesh changed 24 cases' energies by 0.007 eV on average (0.2% of their mean size), and by at most 0.08.", "With two or more ligands on the atom, one search alone can miss a far lower form. ", "Molecules and crystals passed our check of the changes between like cases, against measured or tabulated enthalpies, which include the vibrations that these energies lack. r²SCAN+rVV10's mean errors, with their shares of the enthalpies' mean size, were 0.17 eV (5%) for 19 sublimations of halides, 0.10 eV (9%) for 13 gaseous dimers and adducts, 0.31 eV (33%) for 9 gas reactions that each exchange two to four F for Cl (half of it from InF₃ alone) and 0.33 eV (35%) for 4 reactions that form gaseous acetylacetonates. In the first two groups its values mostly lie above the enthalpies. On r²SCAN+rVV10's structures the four shares were 4, 8, 50 and 52% in HSE06-D3(BJ); 11, 10, 39 and 46% in rev-vdW-DF2; 43, 42, 41 and 53% in RPBE; 4, 5, 35 and 24% in ωB97M-V.", "Energies are electronic ones, extrapolated to no smearing, with no zero-point, thermal or entropy terms and no spin–orbit coupling. They hold for this slab and coverage, and the slab's size wasn't varied for this case.", "These are differences between minima. No barrier was calculated, nor any decomposition of the ligands, and each gas is the one written molecule, though some would condense or form larger ones."], "doubts": ["Some of these results are doubtful; see the notes after them."], "values": [{"quantity": "energy to take up the last ligand", "definition": "[the surface with 3 Cl and 1 PEt₃ on its Ga atom and 3 H on its O atoms] + PEt₃ → [the surface with 3 Cl and 2 PEt₃ on its Ga atom and 3 H on its O atoms]", "eV": {"r²SCAN+rVV10": -0.47, "HSE06-D3(BJ)": -0.61, "rev-vdW-DF2": -0.36, "ωB97M-V": -0.51}}, {"quantity": "energy for the atom to leave with its ligands", "definition": "[the surface with 3 Cl and 2 PEt₃ on its Ga atom and 3 H on its O atoms] → [the surface without its Ga atom and with 3 H in its place] + GaCl₃(PEt₃)₂", "eV": {"r²SCAN+rVV10": 3.07, "HSE06-D3(BJ)": 3.22, "rev-vdW-DF2": 2.48, "ωB97M-V": 3.16}}, {"quantity": "energy of the whole removal from this site", "definition": "[the starting surface] + 3 HCl + 2 PEt₃ → [the surface without its Ga atom and with 3 H in its place] + GaCl₃(PEt₃)₂", "eV": {"r²SCAN+rVV10": -6.38, "HSE06-D3(BJ)": -6.46, "rev-vdW-DF2": -5.89, "RPBE": -5.0, "ωB97M-V": -6.18}, "agreement": "The 4 methods with dispersion agree on the sign, and span 0.57 eV, or 9% of r²SCAN+rVV10's value. RPBE, without dispersion, has the same sign as r²SCAN+rVV10."}, {"quantity": "energy of the whole removal from the bulk crystal", "definition": "[one Ga atom's share of the bulk crystal] + 3 HCl + 2 PEt₃ → GaCl₃(PEt₃)₂ + 1.5 H₂O", "eV": {"r²SCAN+rVV10": -2.4, "HSE06-D3(BJ)": -2.58, "rev-vdW-DF2": -2.37, "RPBE": -2.08, "ωB97M-V": -2.24}, "agreement": "The 4 methods with dispersion agree on the sign, and span 0.34 eV, or 14% of r²SCAN+rVV10's value. RPBE, without dispersion, has the same sign as r²SCAN+rVV10."}], "notes": ["In the search for the surface with 3 Cl and 1 PEt₃ on its Ga atom and 3 H on its O atoms, the learned potential met a form 0.82 eV below its own lowest, in which a ligand was no longer bonded to the reacting atom, and which DFT didn't calculate. That form was passed over, so the state may be metastable.", "With 3 Cl and 1 PEt₃, 2 of the surface's own O have changed site. That state's energy includes this, on which the methods can differ much.", "With 3 Cl and 1 PEt₃, the Ga atom has moved 4.2 Å from its site, and is already partly removed.", "With 3 Cl and 1 PEt₃, a ligand is mainly bonded to a neighbouring Ga atom.", "In the search for the surface with 3 Cl and 2 PEt₃ on its Ga atom and 3 H on its O atoms, the learned potential met a form 2.11 eV below its own lowest, in which a ligand broke up or bonded to another atom than a metal's, and which DFT didn't calculate. That form was passed over, so the state may be metastable.", "With 3 Cl and 2 PEt₃, 1 of the surface's own O has changed site. That state's energy includes this, on which the methods can differ much.", "With 3 Cl and 2 PEt₃, the Ga atom has moved 3.4 Å from its site, and is already partly removed.", "Around the vacancy, 1 of the surface's own O has changed site. That state's energy includes this, on which the methods can differ much."], "states": {"about": "All of these are r²SCAN+rVV10's, unless a key names another method. An atom's number is its place in the cell, and a bonded neighbour is any atom within about 1.3 times the sum of the covalent radii. A slab's gap and edges are those of the whole thin slab at its k-points, surface states and underside included, so they aren't the material's own. Where a molecule has no bound empty level, its LUMO is a state of its box. The dipole is the whole cell's, and is positive where its positive end is on top. Numbers differ from state to state. Positions are those of the reacting atom, its ligands and their bonded neighbours, or of the atoms around a vacancy, with the vacuum along +z.", "each": [{"state": "the starting surface", "formula": "Ga₄₈O₇₂", "bonded_neighbours_Å": {"Ga104": "O111 1.73, O116 1.79, O98 1.83"}, "bonds_that_tie_it_to_the_surface_Å": {"Ga104": [1.73, 1.79, 1.83]}, "bader_charges_e": {"Ga104": 1.85}, "gap_eV": {"r²SCAN+rVV10": 1.92, "HSE06-D3(BJ)": 3.11}, "band_edges_from_the_vacuum_eV": {"r²SCAN+rVV10": {"highest_filled": -6.41, "lowest_empty": -4.48}, "HSE06-D3(BJ)": {"highest_filled": -7.19, "lowest_empty": -4.08}}, "dipole_e_Å": 0.0, "positions_Å": "O98 4.44 11.78 12.22; Ga104 4.29 10.41 13.43; O111 2.68 9.92 13.80; O116 5.84 9.57 13.76"}, {"state": "the surface with 3 Cl and 1 PEt₃ on its Ga atom and 3 H on its O atoms", "formula": "Ga₄₈PC₆H₁₈O₇₂Cl₃", "other_starts_relaxed_by_dft_lie_higher_by_eV": [0.09, 0.15, 0.18], "bonded_neighbours_Å": {"Ga104": "O116 1.84, O112 1.86, P126 2.38, Cl122 2.50, Cl125 2.71, Cl123 2.75", "H121": "O98 0.99", "H124": "O118 1.04", "H148": "O111 0.96"}, "bonds_that_tie_it_to_the_surface_Å": {"Ga104": [1.84, 1.86]}, "ligands'_bonds_to_metal_atoms_Å": ["Cl: Cl122–Ga104 2.50, Cl122–Ga107 2.44", "Cl: Cl123–Ga102 2.21, Cl123–Ga104 2.75", "Cl: Cl125–Ga103 2.32, Cl125–Ga104 2.71", "PEt₃: P126–Ga104 2.38"], "rise_from_its_starting_place_Å": 1.9, "bader_charges_e": {"Ga104": 1.69, "Cl122": -0.66, "Cl123": -0.63, "Cl125": -0.65, "P126": 1.7, "sum over the ligands": -1.55}, "gap_eV": {"r²SCAN+rVV10": 2.05, "HSE06-D3(BJ)": 3.24}, "dipole_e_Å": 1.06}, {"state": "the surface with 3 Cl and 2 PEt₃ on its Ga atom and 3 H on its O atoms", "formula": "Ga₄₈P₂C₁₂H₃₃O₇₂Cl₃", "other_starts_relaxed_by_dft_lie_higher_by_eV": [0.0, 0.88, 0.96], "bonded_neighbours_Å": {"Ga104": "O116 1.94, P149 2.40, P126 2.41, Cl123 2.53, Cl121 2.55", "H122": "O118 1.01", "H124": "O98 0.98", "H148": "O109 0.97"}, "bonds_that_tie_it_to_the_surface_Å": {"Ga104": [1.94]}, "ligands'_bonds_to_metal_atoms_Å": ["Cl: Cl121–Ga102 2.17, Cl121–Ga104 2.55", "Cl: Cl123–Ga104 2.53, Cl123–Ga108 2.35", "Cl: Cl125–Ga104 2.91", "PEt₃: P126–Ga104 2.41", "PEt₃: P149–Ga104 2.40"], "rise_from_its_starting_place_Å": 2.55, "bader_charges_e": {"Ga104": 1.41, "Cl121": -0.59, "Cl123": -0.63, "Cl125": -0.76, "P149": 1.65, "sum over the ligands": -1.21}, "gap_eV": {"r²SCAN+rVV10": 1.92, "HSE06-D3(BJ)": 2.81}, "band_edges_from_the_vacuum_eV": {"r²SCAN+rVV10": {"highest_filled": -5.96, "lowest_empty": -4.03}, "HSE06-D3(BJ)": {"highest_filled": -6.51, "lowest_empty": -3.7}}, "dipole_e_Å": 0.25, "positions_Å": "O98 4.45 11.82 12.24; Ga102 7.14 13.03 13.79; Ga104 6.40 9.88 15.99; Ga108 5.84 7.89 13.61; O109 8.74 13.98 13.66; O116 6.29 9.68 14.06; O118 6.04 5.93 13.64; Cl121 7.24 12.29 15.82; H122 7.01 5.81 13.91; Cl123 5.54 7.51 15.91; H124 5.39 11.70 12.49; Cl125 6.52 11.10 18.62; P126 8.44 9.08 16.99; C127 8.25 8.28 18.62; C128 7.45 6.99 18.67; C129 9.24 7.81 15.95; C130 10.30 6.92 16.61; C131 9.60 10.46 17.28; C132 11.04 10.10 17.60; H133 7.83 9.04 19.28; H134 9.28 8.10 18.94; H135 7.57 6.53 19.65; H136 6.39 7.18 18.52; H137 7.76 6.27 17.92; H138 8.43 7.17 15.57; H139 9.61 8.36 15.08; H140 10.66 6.21 15.87; H141 9.90 6.36 17.45; H142 11.15 7.49 16.97; H143 9.57 11.10 16.40; H144 9.13 11.04 18.09; H145 11.13 9.43 18.46; H146 11.54 9.64 16.75; H147 11.59 11.02 17.83; H148 9.29 13.92 14.46; P149 4.16 10.51 16.59; C150 2.91 9.81 15.43; C151 2.33 8.45 15.81; C152 3.95 12.31 16.48; C153 2.63 12.84 17.02; C154 3.53 10.07 18.25; C155 3.98 8.74 18.85; H156 2.10 10.55 15.39; H157 3.38 9.80 14.43; H158 1.39 8.31 15.26; H159 2.06 8.41 16.86; H160 2.98 7.61 15.58; H161 4.07 12.60 15.43; H162 4.80 12.74 17.03; H163 1.76 12.34 16.58; H164 2.55 13.90 16.77; H165 2.57 12.74 18.10; H166 2.44 10.13 18.16; H167 3.87 10.88 18.90; H168 3.78 7.89 18.20; H169 3.46 8.57 19.79; H170 5.05 8.78 19.05"}, {"state": "PEt₃", "formula": "PC₆H₁₅", "other_starts_relaxed_by_dft_lie_higher_by_eV": [0.1], "bader_charges_e": {"P1": 1.51}}, {"state": "the surface without its Ga atom and with 3 H in its place", "formula": "Ga₄₇H₃O₇₂", "other_starts_relaxed_by_dft_lie_higher_by_eV": [0.09, 0.23], "bonded_neighbours_Å": {"H120": "O98 0.98", "H121": "O110 0.97", "H122": "O115 0.97", "O98": "H120 0.98, Ga64 1.88, Ga88 1.96", "O115": "H122 0.97, Ga107 1.87, Ga86 2.17", "Ga85": "O99 1.89, O71 1.91, O93 1.95, O75 1.95, O114 1.97", "Ga88": "O109 1.82, O70 1.94, O98 1.96, O96 1.98, O113 2.21", "Ga86": "O111 1.84, O72 1.92, O94 2.00, O100 2.02, O115 2.17", "Ga101": "O109 1.77, O112 1.84, O99 1.89, O110 1.98", "O110": "H121 0.97, Ga103 1.92, Ga101 1.98", "Ga103": "O111 1.78, O97 1.87, O114 1.88, O110 1.92"}, "gap_eV": {"r²SCAN+rVV10": 1.98, "HSE06-D3(BJ)": 3.16}, "dipole_e_Å": 0.21, "positions_Å": "Ga85 4.27 -1.89 12.07; Ga86 -1.05 -1.86 12.46; Ga88 6.83 1.89 12.49; O98 7.34 0.01 12.24; Ga101 4.10 1.10 13.76; Ga103 1.73 -1.05 13.75; O110 2.80 0.09 14.86; O115 -2.55 -2.35 13.94; H120 8.28 -0.10 12.50; H121 2.26 0.84 15.15; H122 -1.97 -2.25 14.71"}, {"state": "GaCl₃(PEt₃)₂", "formula": "GaP₂C₁₂H₃₀Cl₃", "other_starts_relaxed_by_dft_lie_higher_by_eV": [0.06], "bonded_neighbours_Å": {"Ga1": "Cl3 2.25, Cl4 2.29, Cl2 2.29, P27 2.45, P5 2.46"}, "bader_charges_e": {"Ga1": 1.47, "Cl2": -0.67, "Cl3": -0.66, "Cl4": -0.68, "P5": 1.64}, "homo_lumo_gap_eV": {"r²SCAN+rVV10": 4.82, "HSE06-D3(BJ)": 5.5}, "positions_Å": "Ga1 10.04 11.01 9.86; Cl2 10.63 10.35 7.74; Cl3 7.94 11.77 10.12; Cl4 11.36 10.99 11.74; P5 10.98 13.24 9.40; C6 10.63 13.95 7.75; C7 9.21 13.75 7.25; C8 12.81 13.26 9.53; C9 13.53 12.15 8.77; C10 10.53 14.51 10.65; C11 9.18 15.19 10.47; H12 10.90 15.01 7.79; H13 11.34 13.47 7.08; H14 8.47 14.18 7.91; H15 8.99 12.69 7.15; H16 9.09 14.21 6.26; H17 13.13 14.25 9.19; H18 13.03 13.19 10.60; H19 14.61 12.28 8.86; H20 13.28 12.15 7.71; H21 13.26 11.17 9.17; H22 11.33 15.25 10.64; H23 10.58 14.00 11.61; H24 9.00 15.89 11.29; H25 8.36 14.46 10.46; H26 9.14 15.76 9.54; P27 9.39 8.69 10.28; C28 9.11 8.26 12.03; C29 8.04 9.11 12.70; C30 7.85 8.28 9.38; C31 7.33 6.86 9.55; C32 10.62 7.46 9.70; C33 12.04 7.74 10.17; H34 10.07 8.40 12.53; H35 8.87 7.19 12.09; H36 7.92 8.81 13.75; H37 8.31 10.17 12.68; H38 7.07 9.00 12.21; H39 7.12 9.03 9.70; H40 8.07 8.51 8.33; H41 8.05 6.12 9.21; H42 6.42 6.73 8.97; H43 7.09 6.65 10.60; H44 10.28 6.47 10.03; H45 10.57 7.48 8.61; H46 12.39 8.70 9.79; H47 12.11 7.77 11.26; H48 12.71 6.96 9.81"}, {"state": "HCl", "formula": "HCl", "bonded_neighbours_Å": {"H1": "Cl2 1.28"}, "bader_charges_e": {"H1": 0.29, "Cl2": -0.29}}, {"state": "H₂O", "formula": "H₂O", "bonded_neighbours_Å": {"H1": "O2 0.96"}, "bader_charges_e": {"H1": 0.57, "O2": -1.14}}]}, "notes_on_the_results": {"doubts": ["In the surface with 3 Cl and 2 PEt₃ on its Ga atom and 3 H on its O atoms the ligands come within 2.4 Å of their periodic images, so its energy is that of a crowded layer."]}, "run_times": ["r²SCAN+rVV10 relaxation in our DFT code, with the learned potential PET-MAD choosing the steps, 17 runs (120 to 170 atoms): 57 to 238 s each on 16 vCPUs (AMD EPYC, Intel Xeon).", "r²SCAN+rVV10 single point in our DFT code, with a search for lower electronic states, 17 runs (120 to 170 atoms): 66 to 175 s each on 16 vCPUs (AMD EPYC, Intel Xeon, Intel Xeon 6975P-C).", "search for low forms with the learned potential PET-MAD and D3(BJ), 26 runs (122 to 170 atoms): 727 to 9,108 s each on 16 vCPUs (AMD EPYC, Intel Xeon).", "search for low forms with the learned potential PET-MAD and D3(BJ) (120 atoms): 2,287 s on 32 vCPUs (AMD EPYC).", "rev-vdW-DF2 single point in our DFT code, with a search for lower electronic states, 5 runs (120 to 170 atoms): 42 to 110 s each on 16 vCPUs (AMD EPYC, Intel Xeon 6975P-C).", "RPBE single point in our DFT code, with a search for lower electronic states, 5 runs (120 to 170 atoms): 30 to 104 s each on 16 vCPUs (AMD EPYC, Intel Xeon, Intel Xeon 6975P-C).", "HSE06-D3(BJ) single point in our DFT code, with a search for lower electronic states, 2 runs (120 to 122 atoms): 12 to 14 s each on one H200.", "ωB97M-V single point in our DFT code, with a search for lower electronic states, 2 runs (120 to 122 atoms): 27 to 41 s each on one H200.", "HSE06-D3(BJ) single point in our DFT code, with a search for lower electronic states (148 atoms): 359 s on 16 vCPUs (Intel Xeon).", "ωB97M-V single point in our DFT code, with a search for lower electronic states (148 atoms): 1,672 s on 16 vCPUs (Intel Xeon).", "HSE06-D3(BJ) single point in our DFT code, with a search for lower electronic states, 2 runs (122 to 170 atoms): 18 to 21 s each on one H100.", "ωB97M-V single point in our DFT code, with a search for lower electronic states, 2 runs (122 to 170 atoms): 35 to 37 s each on one H100.", "search for a molecule's low forms with the learned potential OrbMol-v2, 4 runs (2 to 48 atoms): 8 to 315 s each on 8 vCPUs (AMD EPYC, Intel Xeon).", "r²SCAN+rVV10 relaxation of a molecule in our DFT code, with the learned potential OrbMol-v2 choosing the steps, 6 runs (2 to 48 atoms): 13 to 180 s each on 16 vCPUs (AMD EPYC, Intel Xeon).", "r²SCAN+rVV10 single point of a molecule in our DFT code, with a search for lower electronic states, 4 runs (2 to 22 atoms): 32 to 63 s each on 8 vCPUs (AMD EPYC).", "rev-vdW-DF2 single point of a molecule in our DFT code, with a search for lower electronic states, 3 runs (2 to 22 atoms): 18 to 40 s each on 8 vCPUs (AMD EPYC).", "RPBE single point of a molecule in our DFT code, with a search for lower electronic states, 3 runs (2 to 22 atoms): 9 to 18 s each on 8 vCPUs (AMD EPYC).", "HSE06-D3(BJ) single point of a molecule in our DFT code, with a search for lower electronic states (22 atoms): 15 s on one H200.", "ωB97M-V single point of a molecule in our DFT code, with a search for lower electronic states (22 atoms): 21 s on one H200.", "r²SCAN+rVV10 single point of a molecule in our DFT code, with a search for lower electronic states, 2 runs (48 atoms): 86 to 143 s each on 16 vCPUs (Intel Xeon, Intel Xeon 6975P-C).", "rev-vdW-DF2 single point of a molecule in our DFT code, with a search for lower electronic states (48 atoms): 56 s on 16 vCPUs (AMD EPYC).", "RPBE single point of a molecule in our DFT code, with a search for lower electronic states (48 atoms): 51 s on 16 vCPUs (Intel Xeon).", "HSE06-D3(BJ) single point of a molecule in our DFT code, with a search for lower electronic states (48 atoms): 15 s on one H100.", "ωB97M-V single point of a molecule in our DFT code, with a search for lower electronic states (48 atoms): 45 s on one H100.", "HSE06-D3(BJ) single point of a molecule in our DFT code, with a search for lower electronic states, 2 runs (2 to 3 atoms): 17 to 20 s each on 8 vCPUs (AMD EPYC).", "ωB97M-V single point of a molecule in our DFT code, with a search for lower electronic states, 2 runs (2 to 3 atoms): 60 to 66 s each on 8 vCPUs (AMD EPYC).", "r²SCAN+rVV10 single point of the bulk crystal in our DFT code, with a search for lower electronic states (10 atoms): 12 s on 16 vCPUs (AMD EPYC).", "rev-vdW-DF2 single point of the bulk crystal in our DFT code, with a search for lower electronic states (10 atoms): 10 s on 16 vCPUs (AMD EPYC).", "RPBE single point of the bulk crystal in our DFT code, with a search for lower electronic states (10 atoms): 10 s on 16 vCPUs (AMD EPYC).", "HSE06-D3(BJ) single point of the bulk crystal in our DFT code, with a search for lower electronic states (10 atoms): 19 s on one H100.", "ωB97M-V single point of the bulk crystal in our DFT code, with a search for lower electronic states (10 atoms): 25 s on one H100."]}